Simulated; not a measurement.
{"formula": "Y4ScZn5", "space_group": "P4/mmm", "property": "Bader charges", "method": {"name": "r²SCAN, with Bader's analysis of the density", "program": "our DFT code", "known_error": "In our tests on over 100 crystals, our DFT code's and VASP's mean charges of an element differed by 0.01 e in the median, and by about 0.3 e at most, in perchlorates, where our DFT code's match a calculation with all the electrons."}, "notes": ["Sites are numbered by element in the order of the structure's list, and are given only where an element's atoms differ by 0.05 e or more.", "A Bader charge is not an oxidation state: in a salt it's usually smaller, and in an alloy it also counts how the atoms share the space.", "Our own script averages the atoms' charges, and gives any maximum of the density on a bond between two like atoms of a non-metal or metalloid to those atoms.", "Electrons between the atoms, as in an electride, count as an atom's unless the density has a maximum there."], "structure": {"cell": {"a": 3.515, "c": 17.633}, "sites": [["Y", "2g", 0, 0, 0.1927], ["Y", "2g", 0, 0, 0.3976], ["Sc", "1a", 0, 0, 0], ["Zn", "1d", 0.5, 0.5, 0.5], ["Zn", "2h", 0.5, 0.5, 0.0852], ["Zn", "2h", 0.5, 0.5, 0.2957]], "relaxed_in": "r²SCAN", "starting_structure": "a calculated one from the Alexandria database"}, "values": {"mean_charges_e": {"Y": 1.48, "Sc": 1.44, "Zn": -1.47}, "charges_of_unlike_sites_e": {"Zn1": -1.47, "Zn2": -1.44, "Zn3": -1.51}, "mean_basin_volumes_Å3": {"Y": 17.5, "Sc": 12.8, "Zn": 27.0}}, "ground_state": {"method": "r²SCAN", "program": "our DFT code", "energy_above_hull_meV_per_atom": 6, "magnetic_order": "none"}, "run_times": {"this_property": ["Our DFT code, r²SCAN single point with Bader charges (10 atoms, 392 k-points): 27 s on 4 vCPUs (AMD EPYC)."]}}